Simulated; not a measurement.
{"formula": "Ba2SrAl2Sb4", "space_group": "C2/m", "property": "refractive index and optical absorption", "method": {"name": "r²SCAN+rVV10 by independent particles, moved to HSE06's gap, without excitons, local fields, phonons or spin–orbit coupling", "program": "dft"}, "notes": ["Coordinates of k are in the reciprocal axes of the conventional cell."], "caution": "Some of these results are doubtful; see the notes after them.", "structure": {"cell": {"a": 17.129, "b": 4.473, "c": 8.34, "beta": 109.81}, "sites": [["Ba", "4i", 0.1258, 0, 0.5483], ["Sr", "2a", 0, 0, 0], ["Al", "4i", 0.3299, 0, 0.024], ["Sb", "4i", 0.2117, 0, 0.1875], ["Sb", "4i", 0.4753, 0, 0.2663]], "relaxed_in": "r²SCAN+rVV10", "starting_structure": "a calculated one from the Alexandria database"}, "values": {"refractive_index_at_589_nm": null, "onset_of_direct_absorption_at_1_per_μm_eV": null}, "ground_state": {"method": "r²SCAN+rVV10", "program": "dft", "energy_above_hull_meV_per_atom": 15, "magnetic_order": "none"}, "notes_on_the_results": {"notes": ["The unshifted direct gap is under 0.15 eV. The dipoles grow as one over that gap, and a shift doesn't shrink them, so the absorption near the edge can be far too high. So none of the figures in these notes is given as a value.", "Optical spectrum by independent particles, in the DFT code with r²SCAN+rVV10, without excitons, local fields, phonons or spin–orbit coupling. Every transition is moved up by 0.18 eV, which makes the least direct gap 0.31 eV, as in HSE06. The band gap in HSE06 is 0.24 eV, and without phonons nothing is absorbed between the two.", "The transition across r²SCAN+rVV10's least direct gap, at the zone-boundary point k = (1, 0, 0), is weak: its Kane energy 2|p|²/m is 0.14 eV, as a mean over polarisations. The first one at that point whose mean Kane energy is 1 eV or more lies 1.87 eV higher.", "Averaged over polarisations, absorption reaches 1 per μm (10⁴ cm⁻¹) at 0.44 eV, which is 0.21 eV above the band gap of 0.24 eV, and 10 per μm at 1.69 eV. At 589 nm (2.10 eV) it is 21 per μm.", "Some polarisation reaches 1 per μm at 0.32 eV, and at 1.41 eV all of them do, a spread of 1.09 eV. The first polarisation lies nearly perpendicular to the ab plane and the last at 19° from a, 64° apart. In between, the strongest absorption falls back to 1.5 per μm, at 0.44 eV.", "Up to 7 eV, the mean ε₂, smoothed by 0.1 eV, has peaks of 1.7 at 0.5 eV and 16 at 3.7 eV.", "With the ions held, the mean permittivity is 12.39 in the static limit, for a long-wave index of 3.52 and a birefringence of 0.489. At 589 nm the mean refractive index is 3.84 (3.55 nearly perpendicular to the ab plane, 3.82 along b and 4.19 at 7° from a), with a birefringence of 0.641. That photon's energy lies above the direct gap, so the index there is the real part of a complex one, and can change fast with the wavelength. The mean index rises by 0.1492 from 656 to 486 nm, for an Abbe number of 19.0, which doesn't count, since the crystal absorbs at or near those wavelengths.", "Sunlight (AM1.5G) offers 69.0 mA/cm² above the band gap of 0.24 eV, of which a film 500 nm thick on a mirror, with no reflection at its front, absorbs 60.4 by direct transitions. With only the radiative loss of a perfect absorber with that gap, the film's efficiency would be 2.1%.", "The shift exceeds the gap that it corrects, so the strength of the absorption near the edge is uncertain. If p, d or f levels of Sb form a band edge, spin–orbit coupling mixes them, which can brighten a weak or forbidden transition, though not one that parity forbids, and can shrink the spread between polarisations.", "The remaining notes are on the crystal's structure and ground state.", "In r²SCAN+rVV10, a gap as narrow as this crystal's is often half the real one, or less."], "on_the_method": {"known_error": "Our tests don't cover a spectrum that fails its checks."}}, "run_times": {"this_property": ["HSE06 single point with band energies, 2 runs (9 atoms, 72 k-points): 28 s (bands at 5 k-points) and 29 s (bands at 4 k-points) on 16 vCPUs (AMD EPYC).", "r²SCAN+rVV10 single point with independent-particle optics (9 atoms, 135 k-points, 115 bands, k·p interpolation between the k-points): 72 s on 4 vCPUs (AMD EPYC).", "r²SCAN+rVV10 single point with independent-particle optics (9 atoms, 135 k-points, 1 k-point for the optics, 28 empty bands): 48 s on 4 vCPUs (AMD EPYC).", "Together these used 23 vCPU-minutes."]}}